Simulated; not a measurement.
{"formula": "Ti2MnCoIr2Ga2", "space_group": "P-4m2", "property": "orbital make-up of the electronic states", "method": {"name": "r²SCAN, with Löwdin's projections of the states", "program": "our DFT code", "known_error": "In our tests on 61 crystals, our DFT code and VASP agreed within 0.05 eV on a centre and 1 point on a share nine times in ten, but another choice of orbitals often changes a share by 10 to 60% of itself, and typically moves a centre by 0.1 eV, or by 0.3 for an early metal's d and 0.7 for a metal's p."}, "notes": ["Our DFT code projects the states on free atoms' orbitals, made orthogonal by Löwdin's method, and our own script averages over energy, so counts and shares are approximate.", "A shell's centre is the mean energy of the middle 80% of its filled states, over all its element's atoms, and its marks are the means around their 10% and 90% points. Its count includes its share of the bonds, so a formally empty shell has one too.", "Energies are from the Fermi level, and states are counted down to −12 eV, or −17 for Ti 3d, Ga 4s and Ga 4p. A shell may have gaps between its marks, so its centre is a mean and needn't be a level. Weight in a distant band can pull a mark far out, and the centre too.", "Densities of states are of both spins, and are converged to about 5%, except beside narrow peaks and in dips. Those at the Fermi level are averaged over about 0.1 eV, so beside a steep edge they take in its tail.", "The rest of the states lies in shells that aren't named, such as most elements' outer s, or in no orbital, as between the atoms. Most metals' empty p shells aren't projected on, so their neighbours' counts and shares take in part of that weight.", "These states are calculated without spin–orbit coupling, which would split Ir 5d.", "The remaining notes are on the crystal's structure and ground state.", "r²SCAN puts the magnetic metals Cr, Fe and Co too low in energy beside many of their compounds, so one that has been made can seem unstable, most of all where that element is among its competing phases.", "r²SCAN can give a metal moments that are too large, or that the real one lacks, and can choose the wrong order."], "values": {"filled_shells": {"Ti 3d": {"electrons_per_atom": 2.9, "centre_eV": -2.61, "lower_mark_eV": -5.5, "upper_mark_eV": -0.6}, "Mn 3d": {"electrons_per_atom": 5.6, "centre_eV": -3.14, "lower_mark_eV": -4.8, "upper_mark_eV": -1.0}, "Co 3d": {"electrons_per_atom": 7.8, "centre_eV": -2.35, "lower_mark_eV": -4.2, "upper_mark_eV": -1.1}, "Ir 5d": {"electrons_per_atom": 8.0, "centre_eV": -3.53, "lower_mark_eV": -5.3, "upper_mark_eV": -1.8}, "Ga 4s": {"electrons_per_atom": 1.2, "centre_eV": -7.95, "lower_mark_eV": -9.6, "upper_mark_eV": -3.1}, "Ga 4p": {"electrons_per_atom": 2.7, "centre_eV": -3.99, "lower_mark_eV": -6.4, "upper_mark_eV": -1.1}}, "states_at_the_fermi_level_per_eV_per_atom": 0.3, "mean_states_per_eV_per_atom_in_ranges_from_the_fermi_level": {"−1.5 to 0 eV": 0.59, "−0.3 to 0 eV": 0.27, "0 to 0.3 eV": 0.42, "0 to 1.5 eV": 0.61}, "shares_at_the_fermi_level_percent": {"Ti 3d": 34, "Mn 3d": 25, "Ir 5d": 15, "Ga 4p": 11, "Co 3d": 7, "Ga 4s": 1, "the rest": 8}, "states_at_the_fermi_level_per_eV_per_atom_of_its_element": {"Ti 3d": 0.41, "Mn 3d": 0.6, "Co 3d": 0.16, "Ir 5d": 0.18, "Ga 4s": 0.016, "Ga 4p": 0.13}}, "structure": {"cell": {"a": 4.247, "c": 6.192}, "sites": [["Ti", "2g", 0, 0.5, 0.2595], ["Mn", "1a", 0, 0, 0], ["Co", "1c", 0.5, 0.5, 0.5], ["Ir", "1b", 0.5, 0.5, 0], ["Ir", "1d", 0, 0, 0.5], ["Ga", "2g", 0, 0.5, 0.7428]], "relaxed_in": "r²SCAN", "starting_structure": "a calculated one from the Open Quantum Materials Database"}, "ground_state": {"method": "r²SCAN", "program": "our DFT code", "energy_above_hull_meV_per_atom": 17, "magnetic_order": "ferrimagnetic"}, "notes_on_the_results": {"notes": ["Within 1.5 eV of the Fermi level the density of states, per eV and atom and averaged over about 0.1 eV, is highest (1.38) at the upper end of that range. Within 1.5 eV of the Fermi level it is lowest (0.25) at −0.15 eV."]}, "run_times": {"this_property": ["Our DFT code, r²SCAN single point with density of states (8 atoms, 486 k-points, 2,816-point k-mesh for the density of states, spin-polarised): 57 s on 16 vCPUs (AMD EPYC)."]}}